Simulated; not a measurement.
{"case": "Al in place of Ge or Si at the interface of SiO₂ on Si₀.₇₅Ge₀.₂₅(001)", "method": "The results below are calculated by density functional theory, and not measured. Each follows the name of its functional. The learned potential PET-MAD relaxed 353 starting structures. From its lowest and displacements of the best, r²SCAN in our DFT code (PAW, 500 eV, Gaussian smearing of 0.1 eV) relaxed 32 to 0.02 eV/Å on a shifted 3×3 k-mesh, and gave the listed sites' values on 5×5. The slab has a dipole correction. Its two ends are held, at the distance that PET-MAD's relaxation or else the clean cell gave, unless r²SCAN's stress across it was over 0.3 GPa and so reset that. HSE06, also in our DFT code, ran on the whole cell at r²SCAN's structures. Its value is its difference from r²SCAN on 3×3, added to r²SCAN's. Taking that on 2×2 instead moves the energies and shifts that are given by up to 0.03 eV. For the lower density, only each region's lowest site, and any undistorted rival of a distorted one, were relaxed again by r²SCAN in a wider cell, with spin where they had it and values on 3×3. The meshes leave a change of under about 0.03 eV between the densities unresolved. A site has spin only where a moment is given. Nothing has spin–orbit coupling.", "check_against_measurements": "This method failed its check against measurements: at Si/SiO₂, r²SCAN missed six segregation energies from silicon's interior by 0.46 eV (root mean square), binding all five donors and acceptors 0.4 to 0.5 eV too weakly, and HSE06 did no better. Four energies that involve the oxide's interior put the dopant 2.5 to 4.6 eV too high there, and five potential steps missed measured changes in the band offset, mostly at unknown densities of dopant, by 1.06 eV, against 0.64 eV for guessing no change. No measurement tested the offsets themselves, which site is lowest, or any interface but SiO₂ on Si and on SiC.", "numerical_checks": "In 13 cases at insulators, r²SCAN single points in VASP came within 0.06 eV of our DFT code's for one segregation energy each and any shift, and a finer k-mesh moved those by up to 0.03 eV. A longer search found one lower site for that energy, of N by 0.18 eV, and a form of Se in Si that only a dense sheet can take.", "limits": "This is one ordered interface at 0 K, with one dopant atom in each cell. It has no steps, dislocations, vacancies, clusters or second phases, which can dominate a real sample, and nothing tests whether so much of the dopant would dissolve.", "interface": "Calculated figures here are r²SCAN's, unless another method is named. The slab has 29 Å of Si₀.₇₅Ge₀.₂₅(001), at r²SCAN's lattice constant (a = 5.495 Å), under 17 Å of SiO₂. The Si₀.₇₅Ge₀.₂₅ is an ordered stand-in for the random alloy, in which every atom has one Ge and three Si neighbours. Its planes come in pairs, alternately of pure Si and half Ge, and it ends in one plane of pure Si, so no Ge bonds to O. The oxide is one small network of SiO₄ tetrahedra, of about 2.2 g/cm³ on average, which stands in for the glass but repeats with the cell. The middle of its widest cage is about 3.0 Å from the nearest atom. No bond dangles, and hydrogen closes both outer faces. The cell has four Si atoms that bond both to O and to the semiconductor, with which they are counted. They lie in one plane, and each has two O neighbours. Two O atoms each bridge two of them. It is from 144 networks that were annealed by switching bonds under a model of springs. Of the denser ones, the learned potential PET-MAD picked and annealed four of low energy, and r²SCAN's energies chose among those. A real interface has many local structures, and this is only one. It was relaxed in r²SCAN with its top free, and its outer atoms at both ends are held from then on. Two dozen coolings of 3 ps with PET-MAD, which began at 700 to 1900 K, all returned to it.", "definitions": "The segregation energy is that of the cell with Al on the lowest site found at the interface, less that with it on the lowest found in one side's interior, both in place of Ge or Si. It is negative where the dopant prefers the interface, which reaches from about 3.9 Å under the boundary to 2.7 Å over it. The boundary is the height at which Si₀.₇₅Ge₀.₂₅, below, meets SiO₂. The energies in sites count from that lowest site at the interface. Every cell is neutral and has one dopant, so in an interior too the dopants form a sheet. Its carriers can pass to the other side, 1 to 2 nm away, so that reference isn't a bulk crystal's at a set Fermi level. The shift, or potential step, is the rise that the dopant gives to the bands of SiO₂ against those of Si₀.₇₅Ge₀.₂₅, from the electrostatic potential at each side's deep atoms. Al was also tried in place of O or as an interstitial, with DFT only where the potential put that near the lowest. Sites that replace different atoms are compared at the chemical potentials that the crystals Si, Ge and SiO₂ set, which is the oxygen-poor limit, with silica or germania in the quartz form.", "warnings": ["Some of these results are doubtful; see the notes after them."], "dopant_density_in_1e14_per_cm2": 1.66, "segregation_energy_eV": {"from the interior of Si₀.₇₅Ge₀.₂₅": {"r2SCAN": -0.92, "HSE06": -0.9}, "from the interior of SiO₂": {"r2SCAN": null, "HSE06": null}}, "potential_step_eV": {"r2SCAN": 0.77, "HSE06": 0.73}, "lowest_site_at_the_interface": {"relaxed_in": "r2SCAN", "place": "the first atomic layer of Si₀.₇₅Ge₀.₂₅", "sort": "in place of Si", "height_over_the_boundary_A": -0.4, "neighbours": "2 O at 1.71 Å, 1 Si at 2.48 Å and 1 Ge at 2.55 Å", "replaces_atom": 3}, "partition_energy_eV": {"inside SiO₂ less inside Si₀.₇₅Ge₀.₂₅": {"r2SCAN": null, "HSE06": null}}, "at_a_lower_density_in_r2SCAN": {"dopant_density_in_1e14_per_cm2": 0.83, "segregation_energy_eV": {"from the interior of Si₀.₇₅Ge₀.₂₅": -0.81, "from the interior of SiO₂": null}, "potential_step_eV": 0.44, "neighbours_at_the_interface": "2 O at 1.71 Å, 1 Si at 2.45 Å and 1 Ge at 2.51 Å"}, "sites": [{"relaxed_in": "r2SCAN", "place": "the interior of Si₀.₇₅Ge₀.₂₅", "sort": "in place of Ge", "height_over_the_boundary_A": -14.2, "neighbours": "3 Si at 2.42 Å and 1 Ge at 2.44 Å", "replaces_atom": 43, "counts_as_the_interface": false, "energy_eV": {"r2SCAN": 0.94}}, {"relaxed_in": "r2SCAN", "place": "the interior of Si₀.₇₅Ge₀.₂₅", "sort": "in place of Si", "height_over_the_boundary_A": -11.4, "neighbours": "3 Si at 2.42 Å and 1 Ge at 2.43 Å", "replaces_atom": 36, "counts_as_the_interface": false, "energy_eV": {"r2SCAN": 0.92, "HSE06": 0.9}}, {"relaxed_in": "r2SCAN", "place": "the sixth atomic layer of Si₀.₇₅Ge₀.₂₅", "sort": "in place of Si", "height_over_the_boundary_A": -7.3, "neighbours": "3 Si at 2.42 to 2.43 Å and 1 Ge at 2.43 Å", "replaces_atom": 22, "counts_as_the_interface": false, "energy_eV": {"r2SCAN": 0.87}}, {"relaxed_in": "r2SCAN", "place": "the third atomic layer of Si₀.₇₅Ge₀.₂₅", "sort": "in place of Si", "height_over_the_boundary_A": -3.2, "neighbours": "3 Si at 2.41 to 2.47 Å and 1 Ge at 2.42 Å", "replaces_atom": 12, "counts_as_the_interface": true, "energy_eV": {"r2SCAN": 0.84}, "potential_step_eV": {"r2SCAN": 0.32}}, {"relaxed_in": "r2SCAN", "place": "the first atomic layer of Si₀.₇₅Ge₀.₂₅", "sort": "in place of Si", "height_over_the_boundary_A": -0.5, "neighbours": "2 O at 1.71 Å, 1 Si at 2.46 Å and 1 Ge at 2.52 Å", "replaces_atom": 1, "counts_as_the_interface": true, "energy_eV": {"r2SCAN": 0.11}, "potential_step_eV": {"r2SCAN": 0.71}}, {"relaxed_in": "r2SCAN", "place": "the first atomic layer of Si₀.₇₅Ge₀.₂₅", "sort": "in place of Si", "height_over_the_boundary_A": -0.4, "neighbours": "2 O at 1.71 Å, 1 Si at 2.48 Å and 1 Ge at 2.55 Å", "replaces_atom": 3, "counts_as_the_interface": true, "energy_eV": {"r2SCAN": 0.0, "HSE06": 0.0}, "potential_step_eV": {"r2SCAN": 0.77, "HSE06": 0.73}}, {"relaxed_in": "r2SCAN", "place": "the first atomic layer of Si₀.₇₅Ge₀.₂₅", "sort": "in place of Si", "height_over_the_boundary_A": -0.3, "neighbours": "2 O at 1.70 to 1.71 Å, 1 Si at 2.47 Å and 1 Ge at 2.54 Å", "replaces_atom": 2, "counts_as_the_interface": true, "energy_eV": {"r2SCAN": 0.02, "HSE06": 0.03}, "potential_step_eV": {"r2SCAN": 0.73, "HSE06": 0.7}}, {"relaxed_in": "r2SCAN", "place": "the first atomic layer of Si₀.₇₅Ge₀.₂₅", "sort": "in place of Si", "height_over_the_boundary_A": -0.3, "neighbours": "2 O at 1.70 to 1.71 Å, 1 Si at 2.48 Å and 1 Ge at 2.56 Å", "replaces_atom": 4, "counts_as_the_interface": true, "energy_eV": {"r2SCAN": 0.03}, "potential_step_eV": {"r2SCAN": 0.76}}, {"relaxed_in": "r2SCAN", "place": "the interior of SiO₂", "sort": "in place of Si", "height_over_the_boundary_A": 6.9, "neighbours": "4 O at 1.73 to 1.74 Å", "replaces_atom": 104, "moment_muB": {"r2SCAN": 0.4}, "counts_as_the_interface": false, "energy_eV": {"r2SCAN": 1.84}, "raises_the_upper_ends_levels_against_the_lowers_by_eV": {"r2SCAN": 3.04}}, {"relaxed_in": "r2SCAN", "place": "the interior of SiO₂", "sort": "in place of Si", "height_over_the_boundary_A": 9.0, "neighbours": "4 O at 1.72 to 1.74 Å", "replaces_atom": 102, "moment_muB": {"r2SCAN": 0.6}, "counts_as_the_interface": false, "energy_eV": {"r2SCAN": 1.86}, "raises_the_upper_ends_levels_against_the_lowers_by_eV": {"r2SCAN": 3.01}}], "change_in_an_electrons_potential_energy": {"about": "In r²SCAN, with the dopant on that lowest site: the median over the other atoms in slices of 4 Å, against the deep atoms of Si₀.₇₅Ge₀.₂₅.", "height_over_the_boundary_A": [-29, -27, -22, -18, -14, -10, -6, -2, 2, 6, 10, 14, 17], "eV": [-0.01, -0.01, 0.0, 0.01, 0.02, 0.06, 0.13, 0.28, 0.69, 0.75, 0.77, 0.77, 0.77]}, "why_null": ["For r²SCAN's segregation energy from SiO₂, HSE06's segregation energy from SiO₂, r²SCAN's partition energy, HSE06's partition energy and the lower density's energy from SiO₂: inside SiO₂ the dopant trades charge with Si₀.₇₅Ge₀.₂₅, so that its energy there is largely that of charging the slab, and depends on its depth."], "structures": {"about": "Cartesian positions in Å, both relaxed in r²SCAN. The doped one has the lowest site at the interface, and began from PET-MAD's relaxed structure. Atoms count from 1.", "cell": [[7.7711, 0.0, 0.0], [0.0, 7.7711, 0.0], [0.0, 0.0, 60.6034]], "boundary_z": 36.75, "held_atoms": [81, 82, 83, 84, 85, 86, 87, 88, 89, 90, 91, 92, 93, 94, 95, 96, 97, 98, 105, 108, 119, 120, 121, 122, 143, 144, 148, 149, 162], "clean": ["Si 6.078 1.898 36.127", "Si 5.504 5.897 36.236", "Si 1.533 2.021 36.239", "Si 2.359 5.740 36.272", "Ge 5.836 3.930 34.938", "Si 5.748 7.756 34.843", "Ge 1.997 7.765 35.046", "Si 1.937 3.900 34.893", "Ge 3.876 3.869 33.500", "Si 3.837 0.013 33.499", "Ge 0.017 7.734 33.572", "Si 0.004 3.924 33.527", "Si 3.872 1.922 32.124", "Si 3.852 5.846 32.146", "Si 0.005 1.953 32.203", "Si 7.770 5.821 32.138", "Si 5.842 1.911 30.825", "Si 5.811 5.859 30.816", "Si 1.918 1.970 30.807", "Si 1.929 5.806 30.785", "Ge 5.847 3.883 29.454", "Si 5.804 0.002 29.433", "Ge 1.953 0.007 29.431", "Si 1.906 3.882 29.422", "Ge 3.862 3.880 28.041", "Si 3.898 0.006 28.034", "Ge 7.741 7.770 28.027", "Si 0.003 3.886 28.028", "Si 3.880 1.925 26.657", "Si 3.880 5.846 26.668", "Si 7.759 1.962 26.656", "Si 7.761 5.809 26.655", "Si 5.819 1.923 25.308", "Si 5.818 5.848 25.312", "Si 1.935 1.964 25.314", "Si 1.938 5.807 25.317", "Ge 5.842 3.887 23.938", "Si 5.800 -0.001 23.937", "Ge 1.959 -0.001 23.943", "Si 1.917 3.886 23.939", "Ge 3.857 3.885 22.535", "Si 3.897 0.000 22.536", "Ge 7.744 7.770 22.538", "Si 0.013 3.886 22.538", "Si 3.879 1.923 21.163", "Si 3.879 5.848 21.163", "Si 7.766 1.962 21.165", "Si 7.766 5.809 21.164", "Si 5.823 1.923 19.818", "Si 5.823 5.847 19.818", "Si 1.937 1.962 19.817", "Si 1.937 5.809 19.816", "Ge 5.845 3.885 18.445", "Si 5.805 0.000 18.445", "Ge 1.959 0.000 18.444", "Si 1.919 3.885 18.444", "Ge 3.860 3.885 17.041", "Si 3.902 0.000 17.043", "Ge 7.745 0.000 17.041", "Si 0.016 3.885 17.043", "Si 3.882 1.923 15.669", "Si 3.882 5.848 15.670", "Si 7.768 1.963 15.669", "Si 7.768 5.808 15.669", "Si 5.825 1.925 14.323", "Si 5.825 5.846 14.323", "Si 1.940 1.960 14.323", "Si 1.940 5.811 14.323", "Ge 5.845 3.886 12.947", "Si 5.808 0.000 12.954", "Ge 1.960 0.000 12.947", "Si 1.923 3.885 12.955", "Ge 3.858 3.886 11.545", "Si 3.908 0.000 11.554", "Ge 7.743 0.000 11.545", "Si 0.022 3.886 11.554", "Si 3.885 1.919 10.178", "Si 3.885 5.852 10.178", "Si 7.771 1.967 10.179", "Si 7.771 5.805 10.179", "Si 5.828 1.943 8.837", "Si 5.828 5.828 8.837", "Si 1.943 1.943 8.837", "Si 1.943 5.828 8.837", "Ge 5.828 3.886 7.463", "Si 5.828 0.000 7.463", "Ge 1.943 0.000 7.463", "Si 1.943 3.886 7.463", "H 4.639 3.886 6.500", "H 7.017 3.886 6.500", "H 6.982 0.000 6.528", "H 4.674 0.000 6.528", "H 3.132 0.000 6.500", "H 0.754 0.000 6.500", "H 0.789 3.886 6.528", "H 3.097 3.886 6.528", "Si 1.679 1.050 52.481", "Si 4.828 1.709 52.430", "Si 5.708 2.618 49.634", "Si 2.192 5.309 46.961", "Si 3.246 2.500 47.759", "Si 3.583 0.050 45.852", "Si 0.408 5.369 44.372", "Si 7.330 2.585 43.674", "Si 5.673 6.697 53.103", "Si 6.471 5.452 39.114", "Si 0.848 1.687 49.644", "Si 0.660 5.864 52.518", "Si 1.592 6.128 39.198", "Si 4.865 2.544 41.708", "Si 6.780 0.115 45.520", "Si 2.473 6.893 43.010", "Si 6.314 5.527 50.450", "Si 2.009 1.757 41.981", "Si 6.105 2.251 39.030", "Si 1.358 1.457 39.128", "Si 4.096 5.524 40.944", "Si 0.080 6.860 48.335", "H 1.034 1.482 53.723", "H 5.145 3.003 53.045", "H 1.519 4.835 53.103", "H 4.683 6.057 53.972", "O 3.940 5.775 36.702", "O 4.717 2.308 48.401", "O 1.003 2.541 42.951", "O 2.837 7.581 44.433", "O 5.131 1.861 40.260", "O 1.892 7.709 39.144", "O 7.511 1.467 39.168", "O 3.085 1.431 46.548", "O 4.602 4.114 41.515", "O 1.657 0.186 42.106", "O 6.360 3.845 39.051", "O 3.552 1.943 42.427", "O 3.183 6.577 46.803", "O 2.723 5.399 40.089", "O 7.180 4.125 44.143", "O 6.387 6.038 37.602", "O 1.572 5.553 37.682", "O 1.473 5.628 43.175", "O 5.177 0.104 45.642", "O 5.400 1.847 37.623", "O 7.171 6.200 53.504", "O 1.528 7.214 52.289", "O 1.319 5.033 45.647", "O 7.261 1.541 44.912", "O 7.687 1.903 36.373", "O 5.601 0.539 53.247", "O 3.244 1.429 52.516", "O 1.869 2.241 40.446", "O 3.824 6.472 42.227", "O 2.107 2.334 48.888", "O 0.114 5.846 39.786", "O 5.560 4.151 50.108", "O 0.990 1.846 51.244", "O 6.501 6.344 49.065", "O 0.839 0.116 49.308", "O 1.996 2.160 37.808", "O 0.016 5.309 51.121", "O 6.138 2.252 42.645", "O 7.269 6.691 44.551", "O 5.406 6.317 51.535", "O 7.231 2.360 49.160", "O 7.463 7.628 46.965", "O 3.104 4.016 47.231", "O 1.102 5.622 48.117", "O 5.280 6.094 40.001", "O 5.322 1.673 50.885"], "doped": ["Si 6.078 1.898 36.070", "Si 5.534 5.915 36.129", "Al 1.587 2.112 36.289", "Si 2.382 5.808 36.159", "Ge 5.849 3.934 34.834", "Si 5.775 7.779 34.725", "Ge 2.037 7.821 34.853", "Si 1.982 3.976 34.707", "Ge 3.922 3.937 33.352", "Si 3.885 0.031 33.348", "Ge 0.035 7.772 33.445", "Si 0.017 3.960 33.415", "Si 3.905 1.964 31.986", "Si 3.904 5.887 31.962", "Si 0.025 1.992 32.065", "Si 7.790 5.854 31.998", "Si 5.868 1.953 30.678", "Si 5.855 5.897 30.643", "Si 1.945 2.004 30.675", "Si 1.952 5.836 30.646", "Ge 5.877 3.914 29.294", "Si 5.835 0.046 29.277", "Ge 1.975 0.041 29.290", "Si 1.931 3.912 29.277", "Ge 3.885 3.911 27.892", "Si 3.921 0.038 27.889", "Ge 7.771 7.807 27.874", "Si 0.033 3.915 27.874", "Si 3.901 1.955 26.508", "Si 3.902 5.877 26.519", "Si 7.786 1.993 26.499", "Si 7.786 5.840 26.506", "Si 5.841 1.950 25.157", "Si 5.840 5.876 25.163", "Si 1.959 1.992 25.158", "Si 1.961 5.836 25.164", "Ge 5.861 3.914 23.787", "Si 5.820 0.025 23.785", "Ge 1.979 0.025 23.788", "Si 1.938 3.914 23.785", "Ge 3.877 3.909 22.379", "Si 3.917 0.022 22.380", "Ge 7.763 7.793 22.383", "Si 0.032 3.910 22.383", "Si 3.896 1.945 21.006", "Si 3.896 5.870 21.005", "Si 7.782 1.984 21.009", "Si 7.782 5.831 21.007", "Si 5.839 1.942 19.659", "Si 5.839 5.867 19.658", "Si 1.952 1.981 19.659", "Si 1.952 5.828 19.657", "Ge 5.858 3.903 18.284", "Si 5.818 0.018 18.283", "Ge 1.971 0.018 18.283", "Si 1.931 3.903 18.283", "Ge 3.871 3.899 16.878", "Si 3.913 0.014 16.880", "Ge 7.757 0.014 16.877", "Si 0.028 3.899 16.880", "Si 3.892 1.936 15.504", "Si 3.891 5.861 15.505", "Si 7.777 1.976 15.504", "Si 7.777 5.821 15.504", "Si 5.834 1.935 14.156", "Si 5.833 5.856 14.156", "Si 1.948 1.970 14.156", "Si 1.948 5.821 14.156", "Ge 5.851 3.894 12.778", "Si 5.814 0.009 12.785", "Ge 1.965 0.009 12.778", "Si 1.928 3.894 12.785", "Ge 3.862 3.891 11.374", "Si 3.912 0.005 11.383", "Ge 7.748 0.005 11.374", "Si 0.027 3.891 11.383", "Si 3.886 1.923 10.006", "Si 3.886 5.856 10.006", "Si 7.772 1.971 10.005", "Si 7.772 5.809 10.005", "Si 5.828 1.943 8.661", "Si 5.828 5.828 8.661", "Si 1.943 1.943 8.661", "Si 1.943 5.828 8.661", "Ge 5.828 3.886 7.287", "Si 5.828 0.000 7.287", "Ge 1.943 0.000 7.287", "Si 1.943 3.886 7.287", "H 4.639 3.886 6.324", "H 7.017 3.886 6.324", "H 6.982 0.000 6.353", "H 4.674 0.000 6.353", "H 3.132 0.000 6.324", "H 0.754 0.000 6.324", "H 0.789 3.886 6.353", "H 3.097 3.886 6.353", "Si 1.679 1.050 52.481", "Si 4.828 1.709 52.430", "Si 5.707 2.612 49.628", "Si 2.156 5.276 46.952", "Si 3.242 2.476 47.746", "Si 3.577 0.007 45.854", "Si 0.394 5.363 44.354", "Si 7.291 2.594 43.675", "Si 5.673 6.697 53.103", "Si 6.452 5.442 39.026", "Si 0.847 1.666 49.639", "Si 0.660 5.864 52.518", "Si 1.587 6.168 39.122", "Si 4.850 2.546 41.659", "Si 6.767 0.106 45.523", "Si 2.471 6.868 42.992", "Si 6.313 5.527 50.447", "Si 1.984 1.758 42.039", "Si 6.062 2.243 38.964", "Si 1.327 1.512 39.167", "Si 4.081 5.523 40.861", "Si 0.073 6.849 48.331", "H 1.034 1.482 53.723", "H 5.145 3.003 53.045", "H 1.519 4.835 53.103", "H 4.683 6.057 53.972", "O 3.959 5.820 36.558", "O 4.715 2.305 48.394", "O 1.016 2.520 43.068", "O 2.873 7.533 44.415", "O 5.093 1.863 40.203", "O 1.852 7.749 39.189", "O 7.471 1.477 39.120", "O 3.093 1.403 46.535", "O 4.579 4.113 41.441", "O 1.636 0.185 42.143", "O 6.291 3.843 38.938", "O 3.551 1.947 42.408", "O 3.135 6.553 46.807", "O 2.729 5.402 39.969", "O 7.133 4.145 44.114", "O 6.380 6.044 37.511", "O 1.587 5.695 37.559", "O 1.474 5.601 43.163", "O 5.172 0.018 45.680", "O 5.363 1.826 37.545", "O 7.171 6.200 53.504", "O 1.528 7.214 52.289", "O 1.283 5.000 45.637", "O 7.153 1.561 44.918", "O 7.661 1.931 36.259", "O 5.601 0.539 53.247", "O 3.244 1.429 52.516", "O 1.743 2.269 40.535", "O 3.792 6.463 42.148", "O 2.107 2.305 48.877", "O 0.114 5.799 39.672", "O 5.569 4.147 50.100", "O 0.990 1.838 51.239", "O 6.488 6.350 49.063", "O 0.841 0.093 49.308", "O 2.023 2.255 37.935", "O 0.015 5.313 51.119", "O 6.152 2.276 42.574", "O 7.295 6.714 44.532", "O 5.406 6.317 51.535", "O 7.229 2.338 49.155", "O 7.478 7.627 46.958", "O 3.079 3.988 47.213", "O 1.068 5.588 48.111", "O 5.280 6.095 39.930", "O 5.318 1.672 50.883"]}, "notes_on_the_results": {"warnings": ["The doped cell has a partly filled band. So its step includes the band bending in Si₀.₇₅Ge₀.₂₅ by any carriers that balance the dopant's charge, and isn't a change in the band offset."]}, "run_times": ["r²SCAN relaxation in our DFT code, 38 runs (168 to 336 atoms): 110 to 1,443 s each on 16 vCPUs (AMD EPYC, Intel Xeon).", "search of the dopant's sites with the learned potential PET-MAD (168 atoms): 919 s on 16 vCPUs (AMD EPYC).", "r²SCAN single point in our DFT code, 24 runs (2 to 336 atoms): 8 to 336 s each on 16 vCPUs (AMD EPYC).", "r²SCAN single point in our DFT code, 4 runs (168 to 336 atoms): 248 to 528 s each on 32 vCPUs (AMD EPYC).", "HSE06 single point in our DFT code, 4 runs (168 atoms): 171 to 250 s each on 32 vCPUs (AMD EPYC).", "HSE06 single point in our DFT code, 4 runs (168 atoms): 164 to 179 s each on 16 vCPUs (AMD EPYC).", "r²SCAN band edges of a bulk crystal in our DFT code, 2 runs (8 atoms): 6 to 10 s each on 16 vCPUs (AMD EPYC).", "HSE06 band edges of a bulk crystal in our DFT code (8 atoms): 12 s on 16 vCPUs (AMD EPYC)."]}